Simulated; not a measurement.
{"material": "amorphous Zr₀.₆Tm₀.₄O₁.₈ on InP", "family": "amorphous insulators on silicon, germanium and other cubic channels", "design": {"channel": "InP", "host": "Zr", "guest": "Tm", "share": 0.4, "nitrogen": 0}, "what": "one periodic stack of amorphous Zr₀.₆Tm₀.₄O₁.₈ and InP(001), with two interfaces", "formula": "In48Tm20Zr30O102P40", "method": "A stack is periodic, with two abrupt interfaces on InP(001), and has no native oxide, interlayer, hydrogen or fixed charge. Both of the channel's faces end in In. The insulator has just enough extra anions to take the electrons of the faces' cut bonds. The insulator was melted and quenched between the faces by the learned potential PET-MAD, with every mass set to 25 u, under restraints that keep the channel whole, its back bonds free of anions, the anions apart and the film unpolarised. Then r²SCAN relaxed it for up to about eight steps at one k-point, with the channel's inner planes held, and lined up the two sides by the potentials at their atoms. The insulator's edges are medians over 6 cells of the glass alone, which PET-MAD quenched and r²SCAN relaxed. They are from PBE0 with 1/ε∞ of exact exchange, in one snapshot of PET-MAD's zero-point and 300 K vibrations. The channel's edges are HSE06's at r²SCAN's lattice, with the valence edge raised as spin–orbit coupling raises r²SCAN's. The code is our DFT code, but for the channel's lattice and spin–orbit shift and the glass's ε∞, which are VASP's.", "check_against_measurements": {"summary": "This method failed its check, against internal photoemission from one group on 12 channels and photoemission from seven groups on silicon. Between channels, a change in the insulator's conduction edge over the channel's valence edge was 0.68 eV off (root mean square), where 0.5 was allowed and predicting no change gives 0.70. A change of insulator was 0.69 eV off for electrons, against 0.64, and 0.87 for holes, against 0.92. Without silica, both were about twice as far off as predicting no change. Against internal photoemission, the conduction edges of insulators other than silica lay 0.5 eV too low on silicon, on average, and 0.5 eV too high on germanium. Barriers for holes were 0.7 eV too high on average, and Al₂O₃'s and HfO₂'s on silicon 0.9 to 2.3 eV too high. Nine of the alloy channels weren't compared, SiGe among them. The channel's gap, which the barrier for electrons subtracts, is unchecked, as are the density, the permittivity and the bonds.", "properties": {}}, "known_limit": "Where our DFT code holds a lanthanide's 4f shell in the core, it uses pslibrary's PAW files with an added f projector. That projector was set by agreement with VASP, so a repeat in VASP isn't wholly independent.", "caveats": ["The potential feels no long-range field, and it sets where the ions near the interface end up, and so the interface's dipole. Melting eight pairs again in r²SCAN moved their mean barriers by up to 0.7 eV, and the standard errors leave that out.", "A stack has a gap if r²SCAN gives it over 0.3 eV at its one k-point. The others are averaged in, and the mean is unsound if they are the majority.", "The learned potential treated Tm as Lu. DFT has Tm with its 4f shell in the core, so the edges leave out any 4f levels.", "By our own rule, a cell is partly crystallised if its cations' strongest Bragg peak is over half a perfect crystal's. Glassy ones have 0.15 to 0.4 of it, and some lie between.", "The hybrid's gaps of these glasses can miss those of real films by about 2 eV either way. Silica's is 9.9 eV against a measured 8.9 (Afanas'ev and Stesmans, 2000)."], "this_stack": {"electron_barrier_ev": 2.423, "hole_barrier_ev": 2.184, "r2scan_gap_at_one_k_point_ev": 1.688}, "mean_of_all_stacks": {"electron_barrier_ev": 2.304, "hole_barrier_ev": 2.303, "percent_with_a_gap": 100.0}, "partly_crystallised": false, "strongest_bragg_peak_of_the_cations": 0.221, "mean_atom_of_the_channel_faces": {"bonds_to_insulator_anions": 2.312, "bonds_to_insulator_cations": 0.312, "bonds_along_the_face": 0.0, "share_with_under_four_bonds": 0.0}, "largest_force_left_ev_angstrom": 0.174, "quench_ps": 13.8, "structure_from_learned_potential": {"lattice_angstrom": [[11.81, 0.0, 0.0], [0.0, 11.81, 0.0], [0.0, 0.0, 31.385]], "sites_fractional": [["In", 0.9595, 0.9693, 0.4571], ["In", 0.2963, 0.2599, 0.4727], ["In", 0.0117, 0.4993, 0.4745], ["In", 0.2506, 0.7376, 0.4716], ["In", 0.4717, 0.9643, 0.4686], ["In", 0.7451, 0.2376, 0.4733], ["In", 0.5104, 0.4886, 0.4719], ["In", 0.7555, 0.7287, 0.4863], ["P", 0.1401, 0.3698, 0.4292], ["P", 0.3779, 0.1147, 0.4221], ["P", 0.119, 0.8575, 0.4217], ["P", 0.3797, 0.6148, 0.4258], ["P", 0.631, 0.3681, 0.4224], ["P", 0.8655, 0.1279, 0.4189], ["P", 0.6262, 0.8547, 0.4283], ["P", 0.8743, 0.6187, 0.4289], ["In", 0.0055, 0.2528, 0.3775], ["In", 0.2416, 0.9936, 0.3767], ["In", 0.9916, 0.7393, 0.3757], ["In", 0.2496, 0.4978, 0.3771], ["In", 0.5013, 0.2473, 0.376], ["In", 0.7383, 0.9909, 0.3767], ["In", 0.4987, 0.7457, 0.3769], ["In", 0.7507, 0.4999, 0.3773], ["P", 0.125, 0.125, 0.3293], ["P", 0.375, 0.375, 0.3293], ["P", 0.125, 0.625, 0.3293], ["P", 0.375, 0.875, 0.3293], ["P", 0.625, 0.125, 0.3293], ["P", 0.875, 0.375, 0.3293], ["P", 0.625, 0.625, 0.3293], ["P", 0.875, 0.875, 0.3293], ["In", 0.0, 0.0, 0.2822], ["In", 0.25, 0.25, 0.2822], ["In", 0.0, 0.5, 0.2822], ["In", 0.25, 0.75, 0.2822], ["In", 0.5, 0.0, 0.2822], ["In", 0.75, 0.25, 0.2822], ["In", 0.5, 0.5, 0.2822], ["In", 0.75, 0.75, 0.2822], ["P", 0.125, 0.375, 0.2352], ["P", 0.375, 0.125, 0.2352], ["P", 0.125, 0.875, 0.2352], ["P", 0.375, 0.625, 0.2352], ["P", 0.625, 0.375, 0.2352], ["P", 0.875, 0.125, 0.2352], ["P", 0.625, 0.875, 0.2352], ["P", 0.875, 0.625, 0.2352], ["In", 0.0, 0.25, 0.1881], ["In", 0.25, 0.0, 0.1881], ["In", 0.0, 0.75, 0.1881], ["In", 0.25, 0.5, 0.1881], ["In", 0.5, 0.25, 0.1881], ["In", 0.75, 0.0, 0.1881], ["In", 0.5, 0.75, 0.1881], ["In", 0.75, 0.5, 0.1881], ["P", 0.125, 0.125, 0.1411], ["P", 0.375, 0.375, 0.1411], ["P", 0.125, 0.625, 0.1411], ["P", 0.375, 0.875, 0.1411], ["P", 0.625, 0.125, 0.1411], ["P", 0.875, 0.375, 0.1411], ["P", 0.625, 0.625, 0.1411], ["P", 0.875, 0.875, 0.1411], ["In", 0.0004, 0.9981, 0.0951], ["In", 0.2493, 0.2532, 0.0946], ["In", 0.9996, 0.5015, 0.0954], ["In", 0.2552, 0.7536, 0.0923], ["In", 0.4955, 0.0054, 0.0908], ["In", 0.74, 0.2593, 0.0922], ["In", 0.5026, 0.5026, 0.0927], ["In", 0.7483, 0.7513, 0.093], ["P", 0.1253, 0.3803, 0.0483], ["P", 0.3734, 0.1476, 0.0418], ["P", 0.1415, 0.8997, 0.0461], ["P", 0.3903, 0.6355, 0.0448], ["P", 0.6375, 0.3978, 0.0388], ["P", 0.8647, 0.1196, 0.0499], ["P", 0.6281, 0.8808, 0.0453], ["P", 0.8817, 0.6258, 0.0481], ["In", 0.9986, 0.24, 0.0097], ["In", 0.2198, 0.0611, 0.9929], ["In", 0.0158, 0.7616, 0.0099], ["In", 0.2504, 0.5141, 0.0046], ["In", 0.4811, 0.2973, 0.9958], ["In", 0.7679, 0.9933, 0.9949], ["In", 0.5454, 0.7373, 0.9929], ["In", 0.7886, 0.5133, 0.9861], ["O", 0.1849, 0.3527, 0.7407], ["O", 0.4356, 0.7544, 0.6181], ["Zr", 0.74, 0.2539, 0.9363], ["O", 0.0529, 0.9734, 0.67], ["O", 0.3246, 0.6524, 0.8784], ["O", 0.9823, 0.4753, 0.6843], ["O", 0.1296, 0.7944, 0.9245], ["O", 0.5679, 0.4117, 0.5892], ["Tm", 0.866, 0.3451, 0.816], ["O", 0.5197, 0.0007, 0.7812], ["O", 0.2259, 0.8673, 0.8559], ["O", 0.3403, 0.0227, 0.6892], ["O", 0.3239, 0.8923, 0.4982], ["O", 0.093, 0.0088, 0.5933], ["O", 0.6279, 0.5758, 0.5088], ["Zr", 0.1896, 0.6293, 0.5607], ["O", 0.1661, 0.471, 0.9121], ["Tm", 0.349, 0.6895, 0.6756], ["O", 0.9694, 0.824, 0.5775], ["O", 0.4264, 0.2374, 0.5933], ["Zr", 0.8952, 0.2823, 0.5623], ["O", 0.0533, 0.2601, 0.5872], ["O", 0.206, 0.2032, 0.8304], ["O", 0.3081, 0.9748, 0.9479], ["O", 0.8174, 0.9103, 0.4977], ["O", 0.8828, 0.3193, 0.9672], ["Zr", 0.6052, 0.1272, 0.813], ["Zr", 0.0149, 0.3363, 0.727], ["Tm", 0.5611, 0.0432, 0.9076], ["Tm", 0.3743, 0.9626, 0.8227], ["O", 0.4134, 0.7866, 0.8099], ["O", 0.7586, 0.389, 0.7475], ["O", 0.5438, 0.3071, 0.806], ["O", 0.9602, 0.4595, 0.772], ["O", 0.1081, 0.175, 0.9657], ["O", 0.8207, 0.4026, 0.6008], ["Zr", 0.525, 0.7158, 0.7634], ["O", 0.6925, 0.7375, 0.7319], ["O", 0.8882, 0.2404, 0.6971], ["Tm", 0.7956, 0.3978, 0.6706], ["O", 0.4171, 0.4066, 0.7222], ["Zr", 0.4026, 0.8178, 0.5638], ["Tm", 0.8314, 0.8414, 0.7114], ["O", 0.1261, 0.6301, 0.9818], ["O", 0.1862, 0.7915, 0.6815], ["O", 0.6788, 0.0098, 0.8547], ["Tm", 0.0047, 0.3651, 0.9133], ["O", 0.6856, 0.6347, 0.6074], ["Zr", 0.5894, 0.3876, 0.8674], ["O", 0.7664, 0.9216, 0.5804], ["O", 0.9588, 0.4735, 0.8571], ["Tm", 0.8045, 0.5631, 0.8808], ["O", 0.2522, 0.1768, 0.5278], ["O", 0.0126, 0.0351, 0.8438], ["O", 0.4411, 0.7417, 0.941], ["Zr", 0.3052, 0.8339, 0.9167], ["Tm", 0.7739, 0.5773, 0.7533], ["O", 0.1109, 0.6412, 0.619], ["Zr", 0.587, 0.3777, 0.7456], ["O", 0.0568, 0.0092, 0.5081], ["O", 0.8878, 0.8612, 0.9793], ["O", 0.9401, 0.7625, 0.656], ["Tm", 0.7851, 0.8247, 0.8214], ["Zr", 0.6213, 0.6789, 0.6677], ["O", 0.6465, 0.1708, 0.7465], ["O", 0.3401, 0.6736, 0.5327], ["O", 0.1382, 0.1306, 0.727], ["Zr", 0.0719, 0.623, 0.9195], ["O", 0.143, 0.6183, 0.7688], ["O", 0.0993, 0.2881, 0.67], ["O", 0.414, 0.3388, 0.8781], ["O", 0.5519, 0.0304, 0.6582], ["O", 0.452, 0.1226, 0.8476], ["O", 0.2969, 0.3698, 0.6465], ["Tm", 0.242, 0.2821, 0.5827], ["O", 0.6201, 0.7611, 0.8125], ["Zr", 0.8222, 0.7604, 0.6018], ["Zr", 0.5532, 0.2632, 0.5495], ["O", 0.6188, 0.3515, 0.6806], ["O", 0.5856, 0.5464, 0.7607], ["Zr", 0.11, 0.1083, 0.7958], ["Zr", 0.998, 0.6147, 0.8058], ["Tm", 0.1353, 0.4591, 0.6413], ["Tm", 0.9355, 0.9966, 0.5572], ["Tm", 0.2125, 0.0028, 0.54], ["O", 0.315, 0.4432, 0.8119], ["O", 0.9702, 0.2145, 0.776], ["O", 0.5132, 0.5375, 0.8813], ["Tm", 0.5205, 0.7264, 0.871], ["O", 0.7042, 0.3383, 0.53], ["O", 0.7025, 0.7214, 0.8839], ["O", 0.9278, 0.5204, 0.9382], ["O", 0.6475, 0.2212, 0.8801], ["O", 0.9247, 0.6904, 0.7423], ["O", 0.2194, 0.5544, 0.6899], ["O", 0.8137, 0.6583, 0.5451], ["Tm", 0.0555, 0.6498, 0.6995], ["O", 0.4847, 0.5588, 0.6603], ["O", 0.4392, 0.3429, 0.5048], ["O", 0.7821, 0.1677, 0.8114], ["O", 0.89, 0.1208, 0.6106], ["O", 0.7408, 0.5638, 0.6847], ["O", 0.2127, 0.9738, 0.7817], ["O", 0.8306, 0.14, 0.5273], ["O", 0.8031, 0.0946, 0.9312], ["Tm", 0.7183, 0.0251, 0.6349], ["Zr", 0.0405, 0.8529, 0.8673], ["O", 0.5485, 0.8983, 0.5298], ["Zr", 0.4082, 0.0857, 0.63], ["O", 0.9276, 0.7141, 0.9019], ["O", 0.4953, 0.769, 0.7024], ["O", 0.5906, 0.1876, 0.9602], ["Zr", 0.7857, 0.8026, 0.9303], ["O", 0.9832, 0.7997, 0.8134], ["O", 0.706, 0.6703, 0.968], ["Zr", 0.0456, 0.1337, 0.6413], ["Zr", 0.7039, 0.5109, 0.5625], ["O", 0.3608, 0.6481, 0.7511], ["O", 0.6293, 0.1179, 0.5793], ["O", 0.8024, 0.0206, 0.6933], ["O", 0.937, 0.383, 0.5151], ["Zr", 0.6797, 0.0097, 0.5311], ["O", 0.721, 0.8238, 0.652], ["O", 0.8281, 0.64, 0.817], ["O", 0.1153, 0.6284, 0.503], ["O", 0.4509, 0.9045, 0.8829], ["O", 0.367, 0.9836, 0.5812], ["O", 0.5998, 0.1345, 0.4963], ["O", 0.3672, 0.1933, 0.7591], ["O", 0.8232, 0.9571, 0.771], ["O", 0.4341, 0.2196, 0.6768], ["Zr", 0.846, 0.0824, 0.8665], ["Zr", 0.472, 0.3893, 0.6484], ["O", 0.866, 0.9081, 0.88], ["O", 0.3735, 0.4326, 0.9622], ["O", 0.7032, 0.4228, 0.9211], ["Tm", 0.1936, 0.9567, 0.7142], ["Tm", 0.494, 0.0809, 0.7214], ["Zr", 0.2689, 0.2375, 0.6993], ["Zr", 0.3461, 0.4849, 0.8989], ["Zr", 0.0882, 0.8404, 0.6249], ["Tm", 0.2569, 0.7037, 0.8176], ["O", 0.723, 0.4432, 0.8355], ["O", 0.6615, 0.9193, 0.9442], ["O", 0.2343, 0.1513, 0.6347], ["O", 0.8929, 0.2533, 0.8797], ["Zr", 0.3579, 0.2724, 0.8179], ["O", 0.216, 0.812, 0.577], ["O", 0.1048, 0.6645, 0.8551], ["Zr", 0.2867, 0.4944, 0.7493], ["Zr", 0.8174, 0.1219, 0.7444], ["O", 0.2036, 0.464, 0.5751]]}, "structure_after_r2scan": {"lattice_angstrom": [[11.81, 0.0, 0.0], [0.0, 11.81, 0.0], [0.0, 0.0, 31.385]], "sites_fractional": [["In", 0.9545, 0.9672, 0.4572], ["In", 0.2924, 0.2562, 0.4726], ["In", 0.0065, 0.495, 0.4759], ["In", 0.2448, 0.7356, 0.4723], ["In", 0.4672, 0.9617, 0.4694], ["In", 0.7433, 0.2365, 0.4753], ["In", 0.5045, 0.4856, 0.4725], ["In", 0.7502, 0.7287, 0.4874], ["P", 0.1367, 0.3684, 0.4297], ["P", 0.3758, 0.1124, 0.4221], ["P", 0.1153, 0.8565, 0.4221], ["P", 0.3754, 0.6141, 0.4264], ["P", 0.629, 0.3667, 0.4235], ["P", 0.8621, 0.1278, 0.4196], ["P", 0.6233, 0.8532, 0.429], ["P", 0.8711, 0.6175, 0.4302], ["In", 0.0035, 0.251, 0.3779], ["In", 0.2394, 0.992, 0.3768], ["In", 0.9894, 0.7367, 0.3761], ["In", 0.2473, 0.4963, 0.3774], ["In", 0.5004, 0.2463, 0.3765], ["In", 0.7366, 0.9899, 0.3772], ["In", 0.4968, 0.7437, 0.3773], ["In", 0.7489, 0.4985, 0.378], ["P", 0.125, 0.125, 0.3293], ["P", 0.375, 0.375, 0.3293], ["P", 0.125, 0.625, 0.3293], ["P", 0.375, 0.875, 0.3293], ["P", 0.625, 0.125, 0.3293], ["P", 0.875, 0.375, 0.3293], ["P", 0.625, 0.625, 0.3293], ["P", 0.875, 0.875, 0.3293], ["In", 0.0, 0.0, 0.2822], ["In", 0.25, 0.25, 0.2822], ["In", 0.0, 0.5, 0.2822], ["In", 0.25, 0.75, 0.2822], ["In", 0.5, 0.0, 0.2822], ["In", 0.75, 0.25, 0.2822], ["In", 0.5, 0.5, 0.2822], ["In", 0.75, 0.75, 0.2822], ["P", 0.125, 0.375, 0.2352], ["P", 0.375, 0.125, 0.2352], ["P", 0.125, 0.875, 0.2352], ["P", 0.375, 0.625, 0.2352], ["P", 0.625, 0.375, 0.2352], ["P", 0.875, 0.125, 0.2352], ["P", 0.625, 0.875, 0.2352], ["P", 0.875, 0.625, 0.2352], ["In", 0.0, 0.25, 0.1881], ["In", 0.25, 0.0, 0.1881], ["In", 0.0, 0.75, 0.1881], ["In", 0.25, 0.5, 0.1881], ["In", 0.5, 0.25, 0.1881], ["In", 0.75, 0.0, 0.1881], ["In", 0.5, 0.75, 0.1881], ["In", 0.75, 0.5, 0.1881], ["P", 0.125, 0.125, 0.1411], ["P", 0.375, 0.375, 0.1411], ["P", 0.125, 0.625, 0.1411], ["P", 0.375, 0.875, 0.1411], ["P", 0.625, 0.125, 0.1411], ["P", 0.875, 0.375, 0.1411], ["P", 0.625, 0.625, 0.1411], ["P", 0.875, 0.875, 0.1411], ["In", 1.0, 0.9968, 0.095], ["In", 0.2469, 0.2551, 0.0943], ["In", 0.9967, 0.5064, 0.0944], ["In", 0.2529, 0.7543, 0.0913], ["In", 0.4928, 0.0076, 0.0905], ["In", 0.7377, 0.2603, 0.0923], ["In", 0.5007, 0.5036, 0.0924], ["In", 0.7491, 0.7516, 0.0921], ["P", 0.1215, 0.3814, 0.0481], ["P", 0.371, 0.1525, 0.0406], ["P", 0.1421, 0.9057, 0.045], ["P", 0.3842, 0.6321, 0.0439], ["P", 0.6331, 0.3967, 0.0386], ["P", 0.859, 0.1158, 0.0516], ["P", 0.622, 0.8799, 0.0458], ["P", 0.8924, 0.6414, 0.0463], ["In", 0.9883, 0.242, 0.0127], ["In", 0.2102, 0.0752, 0.993], ["In", 0.0261, 0.7769, 0.9994], ["In", 0.2482, 0.5077, 0.001], ["In", 0.47, 0.3054, 0.9927], ["In", 0.7587, 0.9945, 0.9954], ["In", 0.5337, 0.739, 0.9926], ["In", 0.7862, 0.5175, 0.9926], ["O", 0.1691, 0.3429, 0.7499], ["O", 0.4171, 0.7421, 0.6178], ["Zr", 0.7273, 0.2531, 0.9375], ["O", 0.0529, 0.9705, 0.67], ["O", 0.3106, 0.6559, 0.8734], ["O", 0.9669, 0.4675, 0.686], ["O", 0.1061, 0.7934, 0.931], ["O", 0.5575, 0.4104, 0.5891], ["Tm", 0.8519, 0.3403, 0.8193], ["O", 0.5063, 0.9978, 0.7836], ["O", 0.204, 0.874, 0.8618], ["O", 0.34, 0.0079, 0.6881], ["O", 0.3188, 0.8903, 0.4988], ["O", 0.086, 0.0073, 0.593], ["O", 0.6196, 0.573, 0.51], ["Zr", 0.1834, 0.6258, 0.5613], ["O", 0.1532, 0.465, 0.9112], ["Tm", 0.3308, 0.6721, 0.6757], ["O", 0.9578, 0.8216, 0.58], ["O", 0.4215, 0.2368, 0.5946], ["Zr", 0.8882, 0.2832, 0.5658], ["O", 0.0491, 0.2751, 0.5934], ["O", 0.2219, 0.148, 0.8297], ["O", 0.2903, 0.9746, 0.9503], ["O", 0.8113, 0.9114, 0.4988], ["O", 0.8678, 0.3126, 0.9702], ["Zr", 0.5974, 0.1218, 0.8138], ["Zr", 0.0016, 0.3314, 0.7307], ["Tm", 0.5499, 0.0412, 0.9087], ["Tm", 0.3547, 0.9722, 0.8257], ["O", 0.3953, 0.7966, 0.8095], ["O", 0.7342, 0.3931, 0.7499], ["O", 0.5305, 0.3019, 0.8068], ["O", 0.946, 0.4511, 0.7756], ["O", 0.095, 0.1875, 0.9646], ["O", 0.8091, 0.4013, 0.6033], ["Zr", 0.5011, 0.7163, 0.7641], ["O", 0.6693, 0.7383, 0.7333], ["O", 0.8678, 0.2444, 0.7025], ["Tm", 0.7814, 0.3991, 0.6743], ["O", 0.3852, 0.3969, 0.7277], ["Zr", 0.3945, 0.8147, 0.5645], ["Tm", 0.8151, 0.8343, 0.7136], ["O", 0.1233, 0.6216, 0.98], ["O", 0.1719, 0.7789, 0.6825], ["O", 0.6672, 0.0024, 0.8556], ["Tm", 0.9943, 0.3543, 0.9181], ["O", 0.6764, 0.6306, 0.61], ["Zr", 0.5758, 0.3827, 0.8683], ["O", 0.7581, 0.9209, 0.5817], ["O", 0.9437, 0.4726, 0.8608], ["Tm", 0.7855, 0.5594, 0.8849], ["O", 0.2445, 0.1745, 0.5276], ["O", 0.9957, 0.0291, 0.8468], ["O", 0.4237, 0.7402, 0.942], ["Zr", 0.2893, 0.8356, 0.9191], ["Tm", 0.7456, 0.5779, 0.7596], ["O", 0.1023, 0.6342, 0.6198], ["Zr", 0.5653, 0.3768, 0.7464], ["O", 0.0505, 0.0027, 0.5086], ["O", 0.877, 0.8648, 0.9787], ["O", 0.9287, 0.7587, 0.6584], ["Tm", 0.7649, 0.8213, 0.8246], ["Zr", 0.6061, 0.6744, 0.6695], ["O", 0.6394, 0.1616, 0.7477], ["O", 0.332, 0.6729, 0.5319], ["O", 0.146, 0.1175, 0.7317], ["Zr", 0.0553, 0.6126, 0.92], ["O", 0.1226, 0.617, 0.7718], ["O", 0.0924, 0.2786, 0.6767], ["O", 0.4051, 0.3295, 0.8788], ["O", 0.5483, 0.0354, 0.6583], ["O", 0.4477, 0.1207, 0.85], ["O", 0.2849, 0.3679, 0.6471], ["Tm", 0.2387, 0.2815, 0.5825], ["O", 0.6041, 0.7434, 0.813], ["Zr", 0.8101, 0.7581, 0.6042], ["Zr", 0.5483, 0.2602, 0.5496], ["O", 0.6016, 0.3516, 0.6821], ["O", 0.5582, 0.544, 0.7605], ["Zr", 0.0989, 0.0854, 0.7962], ["Zr", 0.9791, 0.6086, 0.8098], ["Tm", 0.1177, 0.4475, 0.6411], ["Tm", 0.9281, 0.9944, 0.5576], ["Tm", 0.2068, 0.9993, 0.5404], ["O", 0.2918, 0.4322, 0.8209], ["O", 0.9644, 0.2019, 0.7775], ["O", 0.4955, 0.5331, 0.8783], ["Tm", 0.4988, 0.7234, 0.8707], ["O", 0.6977, 0.3378, 0.5314], ["O", 0.6833, 0.7211, 0.8861], ["O", 0.9163, 0.5118, 0.942], ["O", 0.6411, 0.2158, 0.88], ["O", 0.9035, 0.6833, 0.7455], ["O", 0.1974, 0.5398, 0.6944], ["O", 0.8011, 0.6596, 0.5468], ["Tm", 0.0363, 0.6421, 0.7021], ["O", 0.471, 0.5491, 0.6614], ["O", 0.4332, 0.3387, 0.5052], ["O", 0.7739, 0.1626, 0.813], ["O", 0.8882, 0.1231, 0.6111], ["O", 0.725, 0.5645, 0.6888], ["O", 0.1876, 0.9372, 0.7823], ["O", 0.8275, 0.142, 0.5285], ["O", 0.7854, 0.0896, 0.9334], ["Tm", 0.7143, 0.0257, 0.636], ["Zr", 0.0188, 0.8491, 0.8718], ["O", 0.5422, 0.8964, 0.5307], ["Zr", 0.399, 0.0823, 0.6316], ["O", 0.909, 0.7073, 0.906], ["O", 0.4727, 0.7597, 0.7017], ["O", 0.5772, 0.1876, 0.9603], ["Zr", 0.7676, 0.7992, 0.9332], ["O", 0.9641, 0.7948, 0.8178], ["O", 0.695, 0.6657, 0.9702], ["Zr", 0.0471, 0.1293, 0.6412], ["Zr", 0.6935, 0.5096, 0.5638], ["O", 0.3391, 0.6441, 0.7543], ["O", 0.627, 0.1185, 0.5794], ["O", 0.8025, 0.0155, 0.6941], ["O", 0.9323, 0.3823, 0.5182], ["Zr", 0.6733, 0.0073, 0.5316], ["O", 0.7078, 0.8211, 0.6535], ["O", 0.8121, 0.6372, 0.8215], ["O", 0.1088, 0.6249, 0.5038], ["O", 0.4322, 0.905, 0.8844], ["O", 0.3611, 0.9804, 0.5822], ["O", 0.5939, 0.1321, 0.4969], ["O", 0.3653, 0.1849, 0.7604], ["O", 0.8072, 0.9494, 0.7727], ["O", 0.4226, 0.2166, 0.6787], ["Zr", 0.8323, 0.0779, 0.8689], ["Zr", 0.4605, 0.3818, 0.6465], ["O", 0.8484, 0.9037, 0.8832], ["O", 0.363, 0.4264, 0.9586], ["O", 0.6854, 0.4176, 0.9211], ["Tm", 0.1924, 0.9455, 0.7139], ["Tm", 0.4868, 0.0757, 0.7224], ["Zr", 0.2629, 0.2433, 0.7048], ["Zr", 0.3248, 0.4819, 0.8882], ["Zr", 0.0793, 0.8333, 0.6257], ["Tm", 0.2295, 0.7284, 0.8155], ["O", 0.7095, 0.4418, 0.8365], ["O", 0.6426, 0.914, 0.9469], ["O", 0.2275, 0.1491, 0.6344], ["O", 0.8802, 0.2491, 0.8827], ["Zr", 0.3515, 0.2601, 0.82], ["O", 0.2058, 0.8091, 0.5775], ["O", 0.0894, 0.6653, 0.858], ["Zr", 0.2609, 0.4926, 0.7552], ["Zr", 0.8084, 0.1148, 0.7462], ["O", 0.2, 0.4622, 0.5749]]}, "definitions": "The barrier for holes is the channel's valence edge less the insulator's, and that for electrons is the insulator's conduction edge less the channel's. By our own rule, the glass's valence edge passes over one filled level for every 20 anions, which in oxides usually puts it 0.2 to 0.7 eV under the highest, and with nitrogen can put it further. Its conduction edge passes over up to as many empty levels that are spread over fewer than ten atoms.", "run_times": ["r²SCAN and HSE06 on the channel's crystal in our DFT code (8 atoms): 28 s on 16 vCPUs (AMD EPYC).", "melt, quench and vibrations of the glass with PET-MAD, 6 runs (98 atoms): 2,028 to 2,115 s each on 4 vCPUs (AMD EPYC).", "r²SCAN relaxation of the glass in our DFT code, 6 runs (98 atoms): 185 to 569 s each on 16 vCPUs (AMD EPYC, Intel Xeon).", "levels of the glass in our DFT code, once with HSE06 and twice with dielectric-dependent PBE0, 6 runs (98 atoms): 231 to 616 s each on 16 vCPUs (AMD EPYC, Intel Xeon).", "melt and quench of the insulator on the channel with PET-MAD, 10 runs (240 atoms): 1,136 to 1,668 s each on 16 vCPUs (AMD EPYC).", "r²SCAN relaxation of the stack in our DFT code, 10 runs (240 atoms): 244 to 1,246 s each on 16 vCPUs (AMD EPYC, Intel Xeon)."]}